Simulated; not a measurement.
{"formula": "ScCo4Zn8", "space_group": "I4/mmm", "property": "relaxed structure and formation energy", "method": {"name": "r²SCAN", "program": "dft", "known_error": "On magnetic metals in our tests, it missed measured formation enthalpies by 0.08 eV per atom and volumes by 2% on average. Its competing phases and elements may have used any of our builds. Put on one zero, their energies agreed within 0.13 meV per atom in nine of ten, but about one magnetic run in fifty ended in another state."}, "notes": ["A learned potential took the relaxation's first steps, and DFT finished it. No distortion of lower symmetry was looked for, except any that an order of spins or orbitals brings, so the crystal may be unstable against one.", "The hull is built from a list of measured and predicted phases of these elements, in the same method. Most of those were relaxed by a learned potential and then loosely by DFT, which in a few left the potential's cell as it was.", "In our tests the cohesive energies of 22 transition metals missed by 0.4 eV per atom on average, and a compound carries its elements' errors in proportion.", "The states at the Fermi level are averaged over about 0.1 eV.", "A label such as Zn1 counts that element's sites, in the structure's order.", "The formation energy is relative to hcp Sc (ferromagnetic in r²SCAN, unlike the real metal; the moments lower that metal by about 40 meV per Sc atom), ferromagnetic fcc Co (lower in r²SCAN than its usual form) and hcp Zn.", "Our list of phases has no other structure of this formula, so none was compared.", "r²SCAN puts the magnetic metals Cr, Fe and Co too low in energy beside many of their compounds, so one that has been made can seem unstable, most of all where that element is among its competing phases. In our tests, the formation energies of CoSb, Co₂P, Zr₂Co, HfCo₂, FeGe, FeSi and Cr₃Si lay about 0.1 to 0.2 eV per atom above measured ones, but those of Pt's alloys with Cr or Fe (CrPt₃, FePt, FePt₃ and Fe₃Pt) lay about as far below.", "r²SCAN can give a metal moments that are too large, or that the real one lacks, and can choose the wrong order."], "structure": {"cell": {"a": 8.533, "c": 4.857}, "sites": [["Sc", "2a", 0, 0, 0], ["Co", "8f", 0.25, 0.25, 0.25], ["Zn", "8i", 0.3352, 0, 0], ["Zn", "8j", 0.2789, 0.5, 0]], "relaxed_in": "r²SCAN", "before_relaxation": {"source": "a calculated one from the Alexandria database", "space_group": "I4/mmm", "cell": {"a": 8.511, "c": 4.999}, "sites": [["Sc", "2a", 0, 0, 0], ["Co", "8f", 0.25, 0.25, 0.25], ["Zn", "8i", 0.3332, 0, 0], ["Zn", "8j", 0.2789, 0.5, 0]]}}, "values": {"formation_energy_eV_per_atom": -0.148, "energy_above_hull_meV_per_atom": 8, "cohesive_energy_eV_per_atom": 2.82, "band_gap_eV": 0.0, "states_at_fermi_level_per_eV_per_atom": 0.41, "unenhanced_sommerfeld_coefficient_mJ_per_K2_per_mol_of_atoms": 0.96, "density_g_per_cm3": 7.55, "volume_Å3_per_atom": 13.6, "magnetic_order": "ferromagnetic", "kind_of_order_is_decided_in_this_method": true, "net_moment_μB_per_formula_unit": 5.75, "dimensions_of_bonding": 3, "is_polar": false, "nearest_neighbours_Å": {"Co–Co": 2.43, "Co–Zn": 2.47, "Sc–Zn": 2.86}, "neighbours": {"Sc": "12 Zn (4 at 2.86 and 8 at 3.08 Å) and 8 Co at 3.25 Å", "Co": "2 Co at 2.43 Å, 8 Zn (4 at 2.47 and 4 at 2.56 Å) and 2 Sc at 3.25 Å [icosahedron]", "Zn1": "4 Co at 2.56 Å, 9 Zn at 2.62 to 3.14 Å and 1 Sc at 2.86 Å", "Zn2": "4 Co at 2.47 Å, 6 Zn (2 at 2.62, 2 at 2.67 and 2 at 2.76 Å) and 2 Sc at 3.08 Å [distorted icosahedron]"}, "lowest_mixture_of_other_formulas": [{"formula": "Sc3Zn17", "space_group": "Im-3", "share_of_atoms": 0.513, "formation_energy_eV_per_atom": -0.263, "structure_is_from": "the Materials Project"}, {"formula": "Co2Zn3", "space_group": "P4_132", "share_of_atoms": 0.299, "formation_energy_eV_per_atom": -0.069, "structure_is_from": "our own calculations"}, {"formula": "Co", "share_of_atoms": 0.188}], "energy_above_that_mixture_meV_per_atom": 8}, "notes_on_the_results": {"notes": ["The relaxed crystal is itself among the listed phases, one from Alexandria."]}, "run_times": {"relaxation_and_ground_state": ["The learned potential PET-OMat, first guess at the structure, which DFT may not use (13 atoms): 8 s on 4 vCPUs (AMD EPYC).", "r²SCAN single point, 3 runs (13 atoms): from 10 s (48 k-points, spin-polarised) to 19 s (256 k-points, spin-polarised, light settings) on 4 vCPUs (AMD EPYC), summing to 41 s.", "r²SCAN single point, 12 runs (spin-polarised): from 10 s (13 atoms, 256 k-points, light settings) to 75 s (26 atoms, 320 k-points) on 16 vCPUs (AMD EPYC), summing to 7.4 min.", "r²SCAN relaxation, 4 runs (spin-polarised): from 18 s (13 atoms, 256 k-points, 5 steps) to 1.9 min (26 atoms, 108 k-points, 9 steps) on 16 vCPUs (AMD EPYC), summing to 5.0 min.", "r²SCAN single point (26 atoms, 128 k-points, spin-polarised, light settings): 23 s on 16 vCPUs (AMD EPYC).", "r²SCAN relaxation (26 atoms, 108 k-points, spin-polarised, 6 steps): 2.3 min on 16 vCPUs (AMD EPYC).", "r²SCAN single point with band energies (13 atoms, 640 k-points, bands at 140 k-points, spin-polarised): 28 s on 16 vCPUs (AMD EPYC).", "Together these used 4.2 vCPU-hours."]}}